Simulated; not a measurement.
{"formula": "Ta5Mo4Pd", "space_group": "P4/mmm", "property": "optical response and colour of a metal", "method": {"name": "r²SCAN", "program": "dft", "known_error": "In our tests on 21 metals, its reflectance near 633 nm missed the measured one by 4 percentage points in the median, but by 19 to 28 in copper, TiN and AuAl₂, and in an earlier test by 38 in VN."}, "notes": ["The spectrum is that of independent particles, without local fields or spin–orbit coupling. The free electrons' damping isn't calculated, but taken as 0.1 eV. The transitions between bands are smeared by 0.1 eV, and their lifetimes, which would smooth peaks and dips, are left out.", "A reflectance is a flat surface's at normal incidence, and the colour is that of its mirror reflection in daylight. They and ε are means over polarisations. The film is free-standing and has that mean ε, and the sunlight is AM1.5G. The sphere is far smaller than the wavelength, and a value for a range is a mean over photon energy.", "The lowest plasmon is taken as the first energy at which ε₁ rises through zero with an ε₂ under 2, or under 5 if that zero is sharp. The strongest peak of energy loss can lie far higher. Over 8 eV ε₁ often grazes zero, so the plasmon can be many eV wide, and another zero could have counted. Its energy hasn't been tested against measurement."], "values": {"unscreened_plasma_energy_of_free_electrons_eV": 4.8, "least_unscreened_plasma_energy_over_polarisations_eV": 4.3, "polarisation_of_plasmon_and_onset": "across c", "lowest_plasmon_eV": 14.72, "interband_onset_eV": null, "reflectance_percent": {"450 nm": 51, "550 nm": 56, "633 nm": 60, "650 nm": 60}, "permittivity_at_633_nm": {"ε1": -3.4, "ε2": 26}, "interband_ε2": {"0.5 eV": 101, "0.75 eV": 71, "1 eV": 50, "1.25 eV": 39, "1.5 eV": 33, "2 eV": 25, "3 eV": 18, "5 eV": 16}, "plasmonic_quality_−ε1/ε2_at_633_nm": 0.13, "colour_CIELAB": {"L*": 80, "a*": 2, "b*": 5, "C*": 5}, "sunlight_absorbed_by_an_opaque_piece_percent": 37, "daylight_through_a_10_nm_film_percent": 20, "width_of_hyperbolic_range_eV": 0.0, "absorption_of_a_small_sphere_in_water_um2_per_um3": {"400 to 700 nm": 12, "700 to 1350 nm": 3.9}, "mean_interband_ε2_from_800_to_2500_nm": 55}, "structure": {"cell": {"a": 3.237, "c": 15.904}, "sites": [["Ta", "1a", 0, 0, 0], ["Ta", "2g", 0, 0, 0.2009], ["Ta", "2g", 0, 0, 0.3961], ["Mo", "2h", 0.5, 0.5, 0.1006], ["Mo", "2h", 0.5, 0.5, 0.3037], ["Pd", "1d", 0.5, 0.5, 0.5]], "relaxed_in": "r²SCAN", "starting_structure": "a calculated one from the Alexandria database"}, "ground_state": {"method": "r²SCAN", "program": "dft", "energy_above_hull_meV_per_atom": 35, "magnetic_order": "none"}, "notes_on_the_results": {"notes": ["The free electrons' plasma energy is 4.80 eV (5.0 across c and 4.3 along c). The plasmon is given for light polarised across c, where the crystal conducts best. That polarisation's ε₁ first rises through zero at 2.44 eV, but with an ε₂ of 20 that is too damped to count as a plasmon. The lowest zero that is sharp, or has little loss, is the plasmon at 14.72 eV.", "For light polarised across c, the ε₂ of the transitions between bands is already over 1 at 0.3 eV, the lowest energy that is looked at, so no onset is given. A clear window, in which it stays under 1 just above the plasmon, is looked for only where the plasmon lies under 5 eV.", "At 633 nm, depending on the polarisation, it reflects 61% across c and 58% along c, a contrast of 4 points by the unrounded values.", "The absorption of a small sphere of it in water has no strong, clear peak between 0.5 and 5 eV, but rises to 33 μm² per μm³ by 5 eV. The sphere's plasmon needs ε₁ near −3.5 and a small ε₂.", "From 4.25 eV to 4.43 eV, ε₁ is negative for one polarisation and positive for another, and that is the widest of several such stretches. But to count as hyperbolic it has to be larger in size than ε₂ in both, and no such range is 0.05 eV wide. Within that stretch it comes nearest at 4.33 eV, where ε is −1.5 + 20i across c and 1.4 + 19i along c."]}, "run_times": {"this_property": ["r²SCAN single point with independent-particle optics (10 atoms, 507 k-points, 171 bands, k·p interpolation between the k-points): 4.0 min on 4 vCPUs (AMD EPYC)."]}}